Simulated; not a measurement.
{"formula": "Ni13In9", "space_group": "C2/m", "property": "vacancy", "of": {"defect": "In vacancy", "site": ["In", "2b", 0, 0.5, 0], "ends_as": "Ni on In's site beside a vacancy of Ni", "charge": 0}, "method": {"name": "r²SCAN supercell, relaxed in a fixed cell", "program": "dft", "known_error": "In 25 pure metals the vacancy's energy was 0.3 eV from the measured one on average and up to 1.1 eV off; no alloy or metallic compound was checked, and of magnetic compounds only two oxides, whose O vacancies were 0.3 and 0.9 eV too high."}, "notes": ["It is in a supercell of 88 atoms that repeats every 10.4 Å.", "In the compound the chemical potential of In is at most its element's, and wherever it is lower, the vacancy costs less by as much.", "An element's sites are numbered in the order in which the structure lists them."], "values": {"formation_energy_with_its_atom_put_in_its_element_eV": 0.7, "the_same_with_no_atom_moved_eV": 2.45, "element_as": "tetragonal In (space group I4/mmm)", "change_of_net_moment_muB": 0.0}, "structure": {"cell": {"a": 10.401, "b": 8.354, "c": 8.999, "beta": 125.36}, "sites": [["Ni", "2a", 0, 0, 0], ["Ni", "4f", 0.25, 0.25, 0.5], ["Ni", "4h", 0, 0.264, 0.5], ["Ni", "4i", 0.2601, 0, 0.0199], ["Ni", "4i", 0.4528, 0, 0.6764], ["Ni", "8j", 0.1946, 0.2579, 0.1595], ["In", "2b", 0, 0.5, 0], ["In", "4i", 0.1753, 0, 0.6177], ["In", "4i", 0.2903, 0, 0.3342], ["In", "8j", 0.0414, 0.2115, 0.8097]], "relaxed_in": "r²SCAN", "starting_structure": "a calculated one from the Materials Project"}, "ground_state": {"method": "r²SCAN", "program": "dft", "energy_above_hull_meV_per_atom": 56, "magnetic_order": "none"}, "notes_on_the_results": {"notes": ["Of the sites that DFT relaxed, the cheapest is In1.", "Relaxing moves the nearest atoms: 8 Ni by 0.06 to 2.61 Å inwards. One Ni atom moves into the empty site and leaves its own, so the defect is an antisite beside a vacancy of Ni. The distances that shorten by 0.4 Å or more, to under 3.6 Å, are 1 Ni–Ni from 4.42 to 2.47 Å, 1 Ni–Ni from 5.25 to 2.49 Å, 2 Ni–Ni from 4.06 to 2.52 Å, 2 Ni–Ni from 3.35 to 2.57 Å, 3 In–Ni from 5.14 to 3.09 Å and 2 In–In from 3.97 to 3.57 Å.", "A learned potential (PET-OMat) gave DFT its first guesses. It also pushed the atoms around this vacancy to look for other minima, and the lowest that it reached in that way led DFT to the form that counts. Such a search can miss a still lower one. Also relaxed: In3, 0.56 eV higher (its largest move is Ni's 1.16 Å and its shortest new contact is Ni–Ni at 2.39 Å); In2 from a pushed guess, 0.81 eV higher (its largest move is Ni's 2.46 Å and its shortest new contact is Ni–Ni at 2.44 Å); In2 from the undistorted crystal, 1.14 eV higher (its largest move is Ni's 1.23 Å and its shortest new contact is Ni–Ni at 2.30 Å); In1 from the undistorted crystal, 1.47 eV higher. That comparison is only on the relaxation's coarser k-points. A further site was relaxed only with that potential, which can't rule out In4."]}, "run_times": {"this_property": ["The learned potential PET-OMat, relaxations of a supercell with a vacancy (87 atoms, 4 defect positions): 3.1 min on 16 vCPUs (AMD EPYC).", "r²SCAN relaxation in a fixed cell, 11 runs (18 k-points): from 4.0 min (87 atoms, 7 steps) to 12 min (87 atoms, spin-polarised, 4 steps) on 16 vCPUs (Intel Xeon), summing to 71 min.", "r²SCAN single point, 21 runs: from 72 s (87 atoms, 18 k-points) to 23 min (87 atoms, 144 k-points) on 16 vCPUs (Intel Xeon), summing to 2.6 h.", "r²SCAN single point (22 atoms, 72 k-points): 1.7 min on 4 vCPUs (Intel Xeon).", "Together these used 62 vCPU-hours.", "Its runs, timed or not, include those on the perfect crystal, but not any shared ones behind its element's energy."]}}